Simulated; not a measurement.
{"capacitor": "A film of tetragonal (P4mm) PbZr₀.₅Ti₀.₅O₃ (001), 17 cation planes thick, ending in (Zr,Ti)O₂, at the polar bulk's lattice, between Cu(001) electrodes", "model": "It's a periodic stack at 0 K, which starts as one domain with abrupt, coherent interfaces, though the search may move their outermost anions. One slab of the electrode joins the film's top to the next image's bottom, which shorts the capacitor. The cell's area is 31.8 Å², each plane has 2 of the film's cations, and the electrodes are strained onto it. The alloy is one ordered arrangement, with the same composition in every layer, so its gap can differ from a random alloy's. All but three planes at each face of the film move sideways as one, so in its middle the octahedra can't tilt, nor the film polarise in its plane. Each electrode is centred on the fourfold axis of a simple perovskite's cell, and the stack is held to whatever symmetry it has.", "method": "Plane-wave PAW DFT in VASP 6.6.1 at 520 eV, with 8 irreducible k-points, Gaussian smearing of 0.15 eV and no spin. For each face the learned potential PET-MAD proposed structures, from the registries that keep a simple perovskite's fourfold axis, at one orientation of the electrode. Where it found several low ones, they were ranked by three DFT steps each, in a film of 9 cation planes whose middle was held as in the bulk. The whole stack's atoms and its third cell vector were then relaxed in r²SCAN+rVV10, with PET-MAD proposing the steps. Every other method is a single point on that structure. A barrier is the distance from the Fermi level to the film's band edge, extrapolated to its outermost cations along the straight line of the electrostatic potential at its middle's atoms, whose slope is the field. In a polar (001) fluorite that line is fitted with a tail from each face, which falls to 31% a plane, so its field is the one that the middle would have without the faces' distortions. r²SCAN+rVV10's edges are those of a crystal that repeats the film's middle, on a Γ-centred mesh and without spin–orbit coupling. Each other method's edges are those, moved by its difference from r²SCAN+rVV10 in the bulk. r²SCAN+rVV10, PBEsol, LDA and RPBE, whose gaps are too small, are each self-consistent in the whole stack. The values with HSE06's edges keep r²SCAN+rVV10's potential and Fermi level in the stack. HSE06's shift of the bulk's edges is calculated with the PAW file Pb_d, and everything else with Pb_d_GW. The polarisation is the Berry phase of the crystal that repeats the middle, and the displacement field adds the electrons' response to the film's field, by PBEsol's optical permittivity. A layer's offset is null where it lacks a fifth or more of the bulk's anions. A contact is a pair within 1.2 times the sum of its covalent radii, and isn't a bond where anions lie between two metals.", "known_errors": "These ideal interfaces miss our marks against measured ones, which are rough, oxidised and full of defects. Our 52 barriers with HSE06's edges are a mean of 0.6 eV (28%) off, counting three that we couldn't calculate as wholly wrong, and their changes between electrodes 0.47 eV (94%), with 71% of signs right. In GaN the Fermi level always came out too near the valence band, by up to 1.2 eV. In our own tests, HSE06 in the whole stack differed from its edges alone by a mean of 0.15 eV, and by up to 0.7 (25%). An electrode twice as thick moved two stacks' barriers by up to 0.07 eV (3%), and Quantum ESPRESSO matched VASP's PBEsol barriers to a mean of 0.01 eV (under 1%). The barriers' changes on switching also miss our mark. Eight are a mean of 0.7 eV (130%) from measured ones, which is worse than guessing no change. SrRuO₃'s screening length on BaTiO₃ is 2.1 and 3.4 times two measured ones. An electrode twice as thick moved two stacks' changes by 0.05 eV (14 and 10%). Faces of nearly the same energy can have very different barriers, and the search can miss a lower one. Between HfO₂, Hf₀.₅Zr₀.₅O₂ and ZrO₂ on one electrode, beyond the usual shift between those films, 30% of the barriers differed by over 0.25 eV (14% of their mean), and the worst by 2.5 eV, which can reverse the change on switching. So such a difference may come from the face that was found, and not from the film or electrode.", "numerical_checks": "The relaxation took 7 DFT points, and left a largest force of 0.018 eV/Å. A single point with spin ended with no moment over 0.05 µB. A finer k-mesh moves PBEsol's barriers by up to 0.007 eV (0.3% of its gap), and the voltage across the film from -1.016 to -1.003 V (by 1%).", "doubts": ["Some of these results are doubtful; see the notes after them."], "the_film's_bulk": {"lattice": "stress-free", "atoms_in_its_cell": 10, "that_cell's_r²SCAN+rVV10_edges_A": [5.64, 5.64, 4.257], "angles_deg": [90.0, 90.0, 90.0], "gaps_eV": {"r²SCAN+rVV10": 2.8, "PBEsol": 2.39, "LDA": 2.34, "RPBE": 2.49, "TASK": 3.41, "HSE06": 3.51}, "the_polar_phase's_r²SCAN+rVV10_polarisation_across_the_film_uC_per_cm2": 84.5, "its_PBEsol_optical_permittivity": 6.25}, "the_electrodes": {"crystal": "fcc Cu", "face": "Cu(001)", "r²SCAN+rVV10_bulk_a_b_c_A": [3.569, 3.569, 3.569], "principal_strains_to_fit_the_film_percent": [0.0, 0.0], "atomic_planes": 6, "atoms_in_its_first_plane": {"Cu": 5}}, "on_switching": {"about": "The downward state is the upward one inverted. Each electrode starts from one registry in both polarities, but this stack has no rotation axis to hold it, so its faces can slide and distort as they relax. The effective screening length is ε₀ times the barrier's change over the displacement field's, and is negative where that bonding outweighs the imperfect screening.", "either_electrode": {"electron_barrier_with_the_polarisation_pointing_away_less_towards_it_eV": {"r²SCAN+rVV10": 1.08, "PBEsol": 1.02, "LDA": 1.03, "RPBE": 1.02, "the_methods_agree_in_sign": "yes", "PBEsol_on_a_finer_k-mesh": 1.0}, "r²SCAN+rVV10_effective_screening_length_A": 0.063}}, "polarised_upwards": {"outcome": "It stays polar, with 92% of the bulk's polarisation across its middle.", "between_the_outermost_cation_planes_A": 33.78, "barriers_at_the_bottom_and_top_eV": {"HSE06's edges on r²SCAN+rVV10's line-up": {"for_electrons": [1.71, 0.63], "for_holes": [1.82, 2.9]}, "r²SCAN+rVV10": {"for_electrons": [1.4, 0.32], "for_holes": [1.41, 2.5]}, "PBEsol": {"for_electrons": [1.17, 0.15], "for_holes": [1.24, 2.25]}, "LDA": {"for_electrons": [1.13, 0.1], "for_holes": [1.22, 2.25]}, "RPBE": {"for_electrons": [1.2, 0.19], "for_holes": [1.3, 2.31]}, "PBEsol_on_a_finer_k-mesh": {"for_electrons": [1.16, 0.16], "for_holes": [1.24, 2.25]}}, "upward_field_in_the_film_MV_per_cm": {"r²SCAN+rVV10": -3.2, "PBEsol": -3.0, "LDA": -3.0, "RPBE": -3.0}, "r²SCAN+rVV10_in_the_middle": {"upward_polarisation_of_its_structure_at_no_field_uC_per_cm2": 77.8, "upward_displacement_field_uC_per_cm2": 76.0, "strain_across_the_film_percent": -0.5}, "r²SCAN+rVV10_cation_planes_from_the_bottom": {"height_A": [0.0, 2.24, 4.19, 6.5, 8.42, 10.74, 12.65, 14.97, 16.89, 19.21, 21.12, 23.44, 25.36, 27.67, 29.58, 31.87, 33.78], "cations'_offset_above_their_layer's_anions_A": [0.34, 0.39, 0.33, 0.43, 0.33, 0.44, 0.33, 0.44, 0.33, 0.44, 0.33, 0.44, 0.33, 0.43, 0.33, 0.39, 0.34], "that_offset_in_the_bulk_A": [0.36, 0.48, 0.36, 0.48, 0.36, 0.48, 0.36, 0.48, 0.36, 0.48, 0.36, 0.48, 0.36, 0.48, 0.36, 0.48, 0.36], "states_at_the_Fermi_level_per_eV_and_cation": [0.03, 0.0071, 0.0022, 0.00013, 7.5e-05, 4.4e-06, 4.6e-06, 3e-07, 2.3e-06, 5.6e-07, 3.3e-05, 9e-06, 0.00062, 0.00025, 0.013, 0.015, 0.27], "cations'_mean_Bader_charge_e": [2.39, 1.41, 2.47, 1.4, 2.47, 1.4, 2.47, 1.4, 2.47, 1.4, 2.47, 1.4, 2.47, 1.4, 2.47, 1.39, 2.28]}, "r²SCAN+rVV10_interfaces": {"bottom": {"outermost_cations_to_the_electrode's_first_plane_A": 2.36, "that_plane's_buckling_A": 0.53, "outermost_non-metals'_heights_beyond_those_cations_A": {"O": [0.34, 0.34, 0.34, 0.35]}, "contacts_from_the_film_to_the_electrode": [{"pair": "O–Cu", "per_nm2": 12.6, "shortest_and_mean_A": [1.96, 1.96]}, {"pair": "Zr–Cu", "per_nm2": 15.7, "shortest_and_mean_A": [2.72, 3.14]}, {"pair": "Ti–Cu", "per_nm2": 12.6, "shortest_and_mean_A": [2.95, 2.96]}], "Bader_charge_of_the_electrode's_nearer_half_e_per_nm2": 2.61, "outermost_non-metals'_mean_Bader_charges_e": {"O": -1.25}, "search": "PET-MAD relaxed 2 structures, and DFT tried 2. In J/m² over the chosen one, as the mean of both polarities, they had 0.00, 0.04 in r²SCAN+rVV10, roughly, and 0.00, 0.06 on PET-MAD."}, "top": {"outermost_cations_to_the_electrode's_first_plane_A": 2.36, "that_plane's_buckling_A": 0.31, "outermost_non-metals'_heights_beyond_those_cations_A": {"O": [-0.39, -0.38, -0.31, -0.29]}, "contacts_from_the_film_to_the_electrode": [{"pair": "Zr–Cu", "per_nm2": 15.7, "shortest_and_mean_A": [2.57, 3.21]}, {"pair": "Ti–Cu", "per_nm2": 12.6, "shortest_and_mean_A": [2.89, 2.93]}], "Bader_charge_of_the_electrode's_nearer_half_e_per_nm2": -1.4, "outermost_non-metals'_mean_Bader_charges_e": {"O": -1.27}, "search": "PET-MAD relaxed 2 structures, and DFT tried 2. In J/m² over the chosen one, as the mean of both polarities, they had 0.00, 0.04 in r²SCAN+rVV10, roughly, and 0.00, 0.06 on PET-MAD."}}, "r²SCAN+rVV10_structure": {"formula": "Ti9O52Zr9Pb16Cu30", "cell_A": [[5.64, 0.0, 0.0], [0.0, 5.64, 0.0], [0.564, 1.692, 47.411]], "only_these_atoms_are_printed": "those from 0.7 Å inside the outermost cations' planes to 3.7 Å outside", "atoms_x_y_z_A": "Cu 2.80 0.01 -2.78; Cu 0.67 4.55 -2.25; Cu 3.90 3.51 -2.25; Cu 4.93 1.10 -2.25; Cu 1.70 2.14 -2.25; O 1.12 4.41 -0.35; O 1.57 1.70 -0.34; O 4.50 1.25 -0.34; O 4.05 3.95 -0.34; Zr 2.81 0.00 -0.06; Ti 5.63 2.82 0.06; O 1.30 4.25 33.39; O 1.47 1.54 33.40; O 4.20 4.06 33.47; O 4.42 1.34 33.48; Ti 0.03 2.83 33.76; Zr 2.83 0.00 33.80; Cu 4.98 1.16 36.06; Cu 3.93 3.47 36.07; Cu 1.63 2.22 36.09; Cu 0.59 4.50 36.10; Cu 2.77 0.02 36.37"}}, "notes_on_the_results": {"doubts": ["In this stack, in PBEsol, LDA and RPBE a band edge at a face is within 0.3 eV of the Fermi level or past it, which may pin those methods there."]}, "run_times": ["r²SCAN+rVV10 relaxation of the film's bulk crystal in VASP (10 atoms): 1,257 s on 32 vCPUs (AMD EPYC).", "r²SCAN+rVV10, PBEsol, LDA, RPBE, TASK band edges of the film's bulk crystal in VASP (10 atoms): 85 s on 32 vCPUs (Intel Xeon).", "r²SCAN+rVV10, HSE06 band edges of the film's bulk crystal in VASP (10 atoms): 693 s on 32 vCPUs (Intel Xeon).", "r²SCAN+rVV10 Berry phases and PBEsol optical permittivity of the film's bulk crystal in VASP (10 atoms): 936 s on 32 vCPUs (AMD EPYC).", "r²SCAN+rVV10 relaxation of an electrode's bulk crystal in VASP (4 atoms): 247 s on 16 vCPUs (AMD EPYC).", "search for an interface's structure with the learned potential PET-MAD, 2 runs (66 atoms): 54 s each on 8 vCPUs (AMD EPYC).", "first relaxation of a capacitor with the learned potential PET-MAD, 3 runs (76 to 116 atoms): 20 to 33 s each on 8 vCPUs (AMD EPYC).", "r²SCAN+rVV10 relaxation of a capacitor in VASP, with steps from PET-MAD, 3 runs (76 to 116 atoms): 2,707 to 13,950 s each on 32 vCPUs (AMD EPYC).", "r²SCAN+rVV10 single point of a capacitor in VASP, with Bader charges by critic2 (116 atoms): 2,700 s on 32 vCPUs (AMD EPYC).", "PBEsol, LDA, RPBE single points of a capacitor in VASP (116 atoms): 2,130 s on 32 vCPUs (AMD EPYC).", "PBEsol single point of a capacitor in VASP (116 atoms): 2,897 s on 32 vCPUs (Intel Xeon).", "r²SCAN+rVV10 single point of a capacitor with spin in VASP (116 atoms): 5,587 s on 32 vCPUs (AMD EPYC).", "single points of a capacitor in VASP, with no result: 3,418 s on 32 vCPUs (AMD EPYC).", "r²SCAN+rVV10 band edges and Berry phase of a crystal that repeats the film's middle in VASP (10 atoms): 145 s on 32 vCPUs (AMD EPYC)."]}